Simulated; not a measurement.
{"material": "amorphous Ga₀.₆Nb₀.₄O₁.₉ on GaN", "family": "amorphous insulators on GaN and silicon carbide", "design": {"channel": "GaN", "host": "Ga", "guest": "Nb", "share": 0.4, "nitrogen": 0}, "what": "one cell of amorphous Ga₀.₆Nb₀.₄O₁.₉", "formula": "Ga23Nb15O72", "method": "Quenched from the melt with the learned potential PET-MAD, which also gave the vibrations, and relaxed with its cell in r²SCAN (our DFT code). The gap with vibrations is from one snapshot, so its difference from the gap at rest is noisy. A gap is at Γ. It passes over one filled level for every 20 anions, and up to as many empty ones that are spread over fewer than ten atoms. The optical permittivity is from r²SCAN in VASP.", "check_against_measurements": {"summary": "Barriers for holes were compared with 18 photoemission values from three groups, mostly of simple oxides on GaN. A change of insulator within one group's values was 0.63 eV off, against 1.03 eV for predicting no change, but among the metal oxides alone it was hardly better than predicting no change. Barriers for electrons failed the same check (1.6 eV off, no better than no change), and oxynitrides, the interface's own dipole and the other properties are unchecked.", "properties": {"barrier for holes": {"bar": "missed, with an error in a change of 0.63 eV, where 0.5 was allowed and predicting no change gives 1.03", "least_change_taken_as_resolved": "0.65 eV"}}, "failed": {"barrier for electrons": "an error in a change of 1.63 eV, against a bar of 0.50 and 1.60 for predicting no change"}}, "known_limit": "Against 12 measured cases on GaN and SiC, ten of this method's conduction edges were within about 0.8 eV, as often high as low. MgO's was about 3 eV too low, and that of an oxide of Al and Ti 1.5 eV too high. So a change in the barrier for electrons between insulators was no better than predicting none.", "caveats": ["By our own rule, a cell is partly crystallised if its cations' strongest Bragg peak is over half a perfect crystal's. Glassy ones have 0.15 to 0.4 of it, and some lie between.", "The hybrid's gaps of these glasses can miss those of real films by about 2 eV either way. Silica's is 9.9 eV against a measured 8.9 (Afanas'ev and Stesmans, 2000), and MgO's barriers on GaN are 2.3 eV for holes and 0.1 for electrons, against a measured 1.2 and 2.8 (Supardan and colleagues, 2019)."], "quench_ps": 14.7, "partly_crystallised": false, "density_g_cm3": 4.492, "optical_permittivity_zz": 3.745, "gap_ev": {"r2scan": 3.739, "hse06": 4.861, "dielectric_dependent_pbe0": 5.789, "dielectric_dependent_pbe0_with_vibrations": 5.541}, "cations": {"Ga": {"anions_around": 4.435, "median_bond_angstrom": 1.869}, "Nb": {"anions_around": 5.533, "median_bond_angstrom": 1.961}}, "largest_force_left_ev_angstrom": 0.056, "structure_from_learned_potential": {"lattice_angstrom": [[11.535, 0.0, 0.0], [0.0, 11.535, 0.0], [0.0, 0.0, 11.535]], "sites_fractional": [["O", 0.2525, 0.1644, 0.3178], ["O", 0.9826, 0.3702, 0.7331], ["O", 0.3145, 0.9391, 0.7125], ["O", 0.5995, 0.155, 0.0864], ["O", 0.1282, 0.1779, 0.813], ["Ga", 0.1774, 0.8702, 0.0481], ["O", 0.4344, 0.3985, 0.554], ["O", 0.267, 0.1848, 0.5812], ["O", 0.2564, 0.407, 0.6926], ["Nb", 0.9738, 0.7845, 0.3865], ["O", 0.2841, 0.7556, 0.9793], ["Ga", 0.8067, 0.3187, 0.9683], ["O", 0.9065, 0.6223, 0.6997], ["O", 0.194, 0.9842, 0.152], ["Ga", 0.8592, 0.5516, 0.1879], ["O", 0.3676, 0.9823, 0.4708], ["Ga", 0.0855, 0.0353, 0.8503], ["Nb", 0.5275, 0.3419, 0.434], ["Ga", 0.7217, 0.1998, 0.1967], ["Ga", 0.0882, 0.3794, 0.0739], ["Ga", 0.5508, 0.7293, 0.7243], ["O", 0.8132, 0.2034, 0.3481], ["O", 0.4692, 0.9535, 0.0298], ["Ga", 0.6728, 0.5703, 0.5372], ["O", 0.0368, 0.9167, 0.3296], ["O", 0.236, 0.4326, 0.421], ["O", 0.8672, 0.8589, 0.1093], ["O", 0.0735, 0.2141, 0.0675], ["O", 0.0764, 0.5384, 0.5592], ["O", 0.0191, 0.5073, 0.1475], ["O", 0.9455, 0.3463, 0.4989], ["Ga", 0.9367, 0.7438, 0.0252], ["O", 0.928, 0.6753, 0.268], ["O", 0.3251, 0.6241, 0.5643], ["O", 0.6396, 0.4716, 0.4139], ["O", 0.835, 0.884, 0.3878], ["Nb", 0.9494, 0.4751, 0.6237], ["Nb", 0.8058, 0.3533, 0.4265], ["Nb", 0.9143, 0.0508, 0.3512], ["O", 0.6527, 0.5227, 0.9134], ["O", 0.3339, 0.1519, 0.0856], ["O", 0.1794, 0.391, 0.929], ["O", 0.2041, 0.3349, 0.18], ["O", 0.4264, 0.2495, 0.8836], ["O", 0.5818, 0.8336, 0.6098], ["Nb", 0.2692, 0.8067, 0.8058], ["O", 0.5151, 0.3794, 0.0494], ["Ga", 0.3078, 0.3562, 0.8392], ["O", 0.6812, 0.559, 0.1708], ["O", 0.3981, 0.7151, 0.7706], ["O", 0.4307, 0.4657, 0.8154], ["O", 0.4486, 0.429, 0.2871], ["O", 0.0298, 0.1279, 0.278], ["Nb", 0.5867, 0.4252, 0.1793], ["Ga", 0.0571, 0.3079, 0.8573], ["O", 0.6809, 0.2968, 0.8618], ["Nb", 0.467, 0.1277, 0.0042], ["Ga", 0.6515, 0.1288, 0.5832], ["Ga", 0.3983, 0.5268, 0.6643], ["O", 0.8254, 0.8633, 0.6498], ["O", 0.8258, 0.6305, 0.0426], ["O", 0.6134, 0.7586, 0.8724], ["Ga", 0.2024, 0.5894, 0.478], ["Nb", 0.6794, 0.8501, 0.4799], ["O", 0.2587, 0.57, 0.1793], ["Nb", 0.1748, 0.1445, 0.1744], ["O", 0.9339, 0.0729, 0.5074], ["O", 0.3847, 0.7846, 0.2001], ["O", 0.2025, 0.9357, 0.9017], ["Nb", 0.362, 0.0578, 0.6092], ["Ga", 0.3534, 0.6662, 0.0928], ["O", 0.4843, 0.0205, 0.2498], ["O", 0.7468, 0.6991, 0.4884], ["Ga", 0.5509, 0.388, 0.8868], ["O", 0.5895, 0.827, 0.3432], ["O", 0.6286, 0.814, 0.0892], ["O", 0.7543, 0.9567, 0.9218], ["Ga", 0.2718, 0.3397, 0.5502], ["Ga", 0.3797, 0.0827, 0.3467], ["Nb", 0.9552, 0.7773, 0.7111], ["Ga", 0.8827, 0.0159, 0.6468], ["Ga", 0.288, 0.4304, 0.2667], ["Ga", 0.1047, 0.6293, 0.2091], ["O", 0.8281, 0.1591, 0.9533], ["O", 0.6608, 0.2741, 0.5166], ["O", 0.7869, 0.4645, 0.574], ["O", 0.618, 0.2943, 0.2804], ["Ga", 0.7062, 0.1288, 0.8492], ["O", 0.5064, 0.1138, 0.6438], ["O", 0.845, 0.445, 0.3059], ["Nb", 0.8602, 0.0005, 0.0392], ["O", 0.4558, 0.2023, 0.4202], ["O", 0.7643, 0.1133, 0.6988], ["O", 0.5649, 0.0547, 0.8661], ["O", 0.1383, 0.7496, 0.7437], ["Ga", 0.601, 0.908, 0.941], ["O", 0.4981, 0.611, 0.0628], ["O", 0.8095, 0.0643, 0.1888], ["O", 0.0101, 0.7758, 0.5426], ["O", 0.5628, 0.5873, 0.6512], ["Nb", 0.5156, 0.8719, 0.2001], ["O", 0.0113, 0.9957, 0.9888], ["O", 0.9522, 0.3769, 0.9608], ["Nb", 0.6506, 0.6461, 0.0093], ["O", 0.6886, 0.0154, 0.4838], ["O", 0.0833, 0.7451, 0.0929], ["O", 0.0063, 0.9644, 0.7321], ["O", 0.1318, 0.6758, 0.3609], ["O", 0.9423, 0.7773, 0.8721], ["O", 0.7448, 0.3419, 0.1142]]}, "structure_after_r2scan": {"lattice_angstrom": [[11.502, 0.188, -0.127], [0.188, 11.586, 0.283], [-0.127, 0.283, 11.523]], "sites_fractional": [["O", 0.2613, 0.1622, 0.3129], ["O", 0.9837, 0.3708, 0.7443], ["O", 0.3105, 0.9359, 0.7116], ["O", 0.6057, 0.1547, 0.0921], ["O", 0.1192, 0.1734, 0.8116], ["Ga", 0.1707, 0.8755, 0.0468], ["O", 0.4362, 0.3945, 0.5577], ["O", 0.2653, 0.1817, 0.5764], ["O", 0.255, 0.405, 0.6897], ["Nb", 0.9719, 0.7815, 0.3837], ["O", 0.2848, 0.753, 0.9844], ["Ga", 0.8035, 0.3212, 0.9682], ["O", 0.9125, 0.619, 0.697], ["O", 0.1984, 0.9841, 0.1498], ["Ga", 0.8592, 0.5521, 0.1939], ["O", 0.377, 0.9813, 0.4716], ["Ga", 0.0818, 0.0297, 0.8429], ["Nb", 0.5259, 0.3483, 0.4321], ["Ga", 0.7217, 0.2045, 0.2017], ["Ga", 0.0829, 0.3853, 0.0733], ["Ga", 0.5511, 0.7267, 0.725], ["O", 0.8139, 0.2016, 0.3486], ["O", 0.4725, 0.9577, 0.0297], ["Ga", 0.671, 0.5709, 0.5354], ["O", 0.0349, 0.9121, 0.3203], ["O", 0.2377, 0.4313, 0.4199], ["O", 0.8606, 0.8617, 0.1074], ["O", 0.0768, 0.2162, 0.0588], ["O", 0.07, 0.5287, 0.5472], ["O", 0.0163, 0.5123, 0.1474], ["O", 0.9438, 0.3301, 0.5142], ["Ga", 0.9301, 0.7508, 0.0218], ["O", 0.9224, 0.6761, 0.2684], ["O", 0.3203, 0.6233, 0.5611], ["O", 0.6312, 0.4775, 0.4154], ["O", 0.8366, 0.8886, 0.3888], ["Nb", 0.9492, 0.4705, 0.626], ["Nb", 0.8088, 0.3466, 0.4332], ["Nb", 0.9239, 0.0515, 0.3484], ["O", 0.6433, 0.5264, 0.9201], ["O", 0.3341, 0.1562, 0.083], ["O", 0.1748, 0.3897, 0.9286], ["O", 0.1984, 0.335, 0.1808], ["O", 0.4259, 0.2553, 0.8848], ["O", 0.5846, 0.8306, 0.6081], ["Nb", 0.2692, 0.8035, 0.8112], ["O", 0.5111, 0.3758, 0.0486], ["Ga", 0.303, 0.3626, 0.8405], ["O", 0.6899, 0.5562, 0.1725], ["O", 0.3996, 0.7177, 0.7711], ["O", 0.4236, 0.4725, 0.8156], ["O", 0.4442, 0.4305, 0.2825], ["O", 0.0385, 0.1295, 0.2778], ["Nb", 0.5812, 0.433, 0.173], ["Ga", 0.0537, 0.2961, 0.8742], ["O", 0.6783, 0.302, 0.8596], ["Nb", 0.4709, 0.1329, 0.0084], ["Ga", 0.6449, 0.1272, 0.5803], ["Ga", 0.4014, 0.5238, 0.659], ["O", 0.8261, 0.8628, 0.6376], ["O", 0.8225, 0.6369, 0.0403], ["O", 0.6133, 0.7645, 0.8721], ["Ga", 0.1984, 0.585, 0.4758], ["Nb", 0.6865, 0.8515, 0.484], ["O", 0.2551, 0.5703, 0.1804], ["Nb", 0.1813, 0.1431, 0.1717], ["O", 0.9404, 0.0686, 0.505], ["O", 0.3893, 0.7814, 0.2042], ["O", 0.2059, 0.9355, 0.8993], ["Nb", 0.3621, 0.0527, 0.6079], ["Ga", 0.3574, 0.6643, 0.1033], ["O", 0.4841, 0.0202, 0.2425], ["O", 0.751, 0.6966, 0.4899], ["Ga", 0.5472, 0.3919, 0.8882], ["O", 0.5963, 0.8301, 0.3437], ["O", 0.6241, 0.8065, 0.0881], ["O", 0.7534, 0.9665, 0.9252], ["Ga", 0.2731, 0.3367, 0.5535], ["Ga", 0.3946, 0.0853, 0.3479], ["Nb", 0.9591, 0.7714, 0.7081], ["Ga", 0.8788, 0.0143, 0.6413], ["Ga", 0.2828, 0.4268, 0.2658], ["Ga", 0.1017, 0.6315, 0.2065], ["O", 0.8358, 0.1634, 0.9456], ["O", 0.6625, 0.2745, 0.5176], ["O", 0.7876, 0.462, 0.5736], ["O", 0.6207, 0.3048, 0.2821], ["Ga", 0.7071, 0.1337, 0.8466], ["O", 0.5049, 0.1071, 0.6464], ["O", 0.851, 0.4432, 0.3153], ["Nb", 0.8643, 0.0076, 0.0405], ["O", 0.4634, 0.2053, 0.4187], ["O", 0.7615, 0.1107, 0.6971], ["O", 0.5645, 0.0661, 0.8704], ["O", 0.1372, 0.7482, 0.7491], ["Ga", 0.602, 0.9128, 0.9398], ["O", 0.5022, 0.5987, 0.0843], ["O", 0.821, 0.0715, 0.187], ["O", 0.0138, 0.7708, 0.5396], ["O", 0.563, 0.5871, 0.6512], ["Nb", 0.5161, 0.8703, 0.2004], ["O", 0.0151, 0.9841, 0.9875], ["O", 0.9469, 0.3808, 0.9652], ["Nb", 0.6522, 0.6484, 0.0126], ["O", 0.6836, 0.0169, 0.4838], ["O", 0.0784, 0.7506, 0.0902], ["O", 0.0034, 0.9583, 0.7296], ["O", 0.1305, 0.6767, 0.3557], ["O", 0.9338, 0.7728, 0.8665], ["O", 0.7422, 0.3434, 0.1118]]}, "run_times": ["r²SCAN and HSE06 on the channel's crystal in our DFT code (4 atoms): 11 s on 16 vCPUs (Intel Xeon).", "melt, quench and vibrations of the glass with PET-MAD, 6 runs (110 atoms): 2,118 to 2,703 s each on 4 vCPUs (AMD EPYC).", "r²SCAN relaxation of the glass in our DFT code, 6 runs (110 atoms): 186 to 774 s each on 16 vCPUs (AMD EPYC, Intel Xeon).", "levels of the glass in our DFT code, once with HSE06 and twice with dielectric-dependent PBE0, 6 runs (110 atoms): 382 to 676 s each on 16 vCPUs (AMD EPYC, Intel Xeon).", "melt and quench of the insulator on the channel with PET-MAD, 10 runs (293 atoms): 808 to 1,729 s each on 16 vCPUs (AMD EPYC, Intel Xeon).", "r²SCAN relaxation of the stack in our DFT code, 10 runs (383 atoms): 372 to 898 s each on 16 vCPUs (AMD EPYC, Intel Xeon)."]}